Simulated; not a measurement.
{"formula": "CeWO4Cl", "space_group": "Pc", "property": "a calculation that gave no result", "of": "relaxed structure and ground state", "method": {"name": "LAK", "program": "VASP 6.6.1", "in_general": "The crystal is relaxed with density functional theory in VASP, a plane-wave PAW code, using LAK, a meta-GGA functional, with spin. DFT starts from a learned potential's guess (PET-MAD or PET-OMat) where that lies near the starting structure, and from the starting structure too where the guess goes far. A few collinear magnetic orders are tried wherever a moment survives, and the relaxation keeps the starting symmetry unless such an order lowers it. All this is at 0 K, for perfectly ordered crystals, without zero-point energy, spin–orbit coupling, a Hubbard U or long-range dispersion forces. VASP gives the energies, forces and stresses, and our own optimiser moves the atoms and the cell, with the stress corrected for the finite cutoff."}, "notes": ["Its times may leave out other runs that it had begun."], "structure": {"relaxed_in": null, "starting_structure": "a measured one from the Crystallography Open Database", "before_relaxation": {"space_group": "Pc", "cell": {"a": 19.606, "b": 5.895, "c": 7.801, "beta": 101.47}, "sites": [["Ce", "2a", 0, 0.0523, 0], ["Ce", "2a", 0.2076, 0.447, 0.8499], ["Ce", "2a", 0.5, 0.0542, 0.7458], ["Ce", "2a", 0.7077, 0.4475, 0.1028], ["W", "2a", 0.2817, 0.0029, 0.1087], ["W", "2a", 0.4254, 0.4984, 0.9294], ["W", "2a", 0.7819, 0.0014, 0.9141], ["W", "2a", 0.9262, 0.497, 0.7389], ["O", "2a", 0.2398, 0.276, 0.586], ["O", "2a", 0.2408, 0.2702, 0.1498], ["O", "2a", 0.2746, 0.0764, 0.8788], ["O", "2a", 0.335, 0.494, 0.9282], ["O", "2a", 0.3714, 0.008, 0.673], ["O", "2a", 0.4269, 0.4361, 0.705], ["O", "2a", 0.47, 0.243, 0.0193], ["O", "2a", 0.4741, 0.2338, 0.4542], ["O", "2a", 0.7403, 0.2711, 0.8424], ["O", "2a", 0.7413, 0.2776, 0.3952], ["O", "2a", 0.7705, 0.0649, 0.1379], ["O", "2a", 0.834, 0.487, 0.669], ["O", "2a", 0.8715, 0.028, 0.4291], ["O", "2a", 0.9343, 0.4565, 0.9679], ["O", "2a", 0.9731, 0.239, 0.2623], ["O", "2a", 0.9741, 0.2463, 0.7056], ["Cl", "2a", 0.0917, 0.4903, 0.0445], ["Cl", "2a", 0.1145, 0.0108, 0.8077], ["Cl", "2a", 0.5919, 0.4882, 0.7957], ["Cl", "2a", 0.615, 0.0153, 0.0579]]}}, "notes_on_the_results": {"notes": ["It was stopped before it finished."]}, "run_times": {"this_calculation": ["The learned potential PET-MAD, first guess at the structure, which DFT may not use (56 atoms): 25 s on 4 vCPUs (AMD EPYC).", "VASP, LAK single point (56 atoms, 9 k-points, spin-polarised, light settings): 5.5 h on 16 vCPUs (AMD EPYC).", "The learned potential PET-OMat, finite-difference Hessian to precondition DFT's relaxation (56 atoms): 42 s on 4 vCPUs (AMD EPYC).", "VASP, LAK relaxation, unfinished (56 atoms, 32 k-points, spin-polarised): 5.0 h on 32 vCPUs (AMD EPYC).", "VASP, LAK single point, unfinished (56 atoms, 9 k-points, spin-polarised, light settings): 6.0 h on 16 vCPUs (AMD EPYC).", "Together these used 344 vCPU-hours."]}}